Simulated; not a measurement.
{"formula": "Na3Sr2MoO6", "space_group": "C2/m", "property": "altermagnetism and spin splitting", "method": {"name": "r²SCAN+U (U = 2.7 eV on Mo)", "program": "dft", "known_error": "Its classing of a given order agreed with a second analysis for all 137 antiferromagnets in our tests, so it is as sure as the calculated order and structure."}, "notes": ["These values belong to the calculated collinear order, which may well not be the real one, and another order would have others.", "The remaining notes are on the crystal's structure and ground state.", "The gap in r²SCAN+U may be too narrow, but a U on Mo or W can also open a gap in a crystal that is really a metal.", "r²SCAN+U can choose the wrong magnetic order, or give one to a crystal that really has none.", "A U can give moments to a compound with one d electron that really has none, as it does the metal SrVO₃, and VO₂, whose ions really pair."], "structure": {"cell": {"a": 5.944, "b": 10.437, "c": 5.806, "beta": 109.41}, "sites": [["Na", "2a", 0, 0, 0], ["Na", "4g", 0, 0.3564, 0], ["Sr", "4h", 0, 0.168, 0.5], ["Mo", "2d", 0, 0.5, 0.5], ["O", "4i", 0.2815, 0, 0.7075], ["O", "8j", 0.2051, 0.3656, 0.7149]], "relaxed_in": "r²SCAN+U (U = 2.7 eV on Mo)", "starting_structure": "a calculated one from the Alexandria database"}, "values": {"is_altermagnet": false, "largest_spin_moment_within_a_sphere_μB": 0.57}, "ground_state": {"method": "r²SCAN+U", "program": "dft", "energy_above_hull_meV_per_atom": 43, "magnetic_order": "antiferromagnetic"}, "notes_on_the_results": {"notes": ["In the calculated order, spins are opposed in all of the Mo–Mo pairs at 5.81 Å and in all at 5.94 Å. The real crystal's pattern can be another.", "It isn't an altermagnet, since a translation takes one spin's atoms to the other's, which makes the two spins' bands the same at every k-point. None of the orders that were searched is one."]}}